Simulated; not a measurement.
{"property": "core-level binding energies and their shifts (XPS)", "surface": "hydroxylated monoclinic HfO₂(001), with 7.6 bridging OH per nm²", "species": "H2S (hydrogen sulfide), adsorbed whole. Its S is bonded to 1 Hf of the surface. It donates 2 hydrogen bonds.", "structure_from": "r²SCAN+rVV10 in our DFT code relaxed it, after a search with a learned potential. It's the lowest structure found in which the adsorbate stays whole, and its reactions, which may lead lower, weren't searched for. In that functional it lies at -0.67 eV from the clean slab and the free adsorbate.", "series": ["Core levels after adsorption of the hydrides of Si, P, S and Cl on hydroxylated monoclinic HfO₂(001), with 7.6 bridging OH per nm², changing the element", "Core levels after adsorption of H2S on hydroxylated HfO₂, changing its form and face", "Core levels after adsorption of H2S on monoclinic HfO₂(001), changing how the surface is ended"], "slab": "The slab was cut from the bulk crystal, with 4 trilayers, of which the lowest is held. Water was split on it, at places that were sought with the learned potential PET-MAD and ranked in r²SCAN+rVV10. Its back has the same ending, which is held too. Here its cell has 18 H, 72 O, 32 Hf and S in all, on 1.06 nm², which makes 0.95 of the added species per nm².", "definition": "A binding energy is the energy that takes one electron out of that atom's core shell, with the other electrons relaxed and the nuclei held, as in the main line of an X-ray photoelectron spectrum (XPS). It counts from the clean face's vacuum level, with the substrate's own lines held where they are on the clean face, as spectra are aligned in practice. A measured spectrum counts from the sample's Fermi level, and so lies several eV lower, so it's the distances between the lines here, the substrate's included, that compare with one. A shift is this line less the other, so that a positive one is a higher binding energy. Its initial-state part is the change in the depth of the shell's Kohn–Sham level without a hole, and its final-state part is the rest, which is negative where the hole is better screened. Satellites, multiplets and vibrations are left out.", "method": "Plane-wave PAW DFT in VASP 6.6.1, in r²SCAN, HSE06 and PBEsol, all on that one structure, with a cutoff of 450 eV, real-space projectors, Gaussian smearing of 0.05 eV, the Γ point, and the Coulomb kernel cut off across the vacuum. The PAW files are H, O, Hf_sv_GW and S_GW. Each energy is the difference of two self-consistent total energies, with and without the hole (ΔSCF). The hole is spherical and has no spin, and the rest of the core is frozen. The runs have no spin. The electron leaves the slab. Our own classical correction turns the thin slab, with a hole in every cell, into a thick solid with one hole. It treats the hole as a charge in a layered dielectric (after Komsa and Pasquarello, Phys. Rev. Lett. 110, 095505, 2013), whose permittivity is the slab's own answer to a field in r²SCAN. With a hole the bands' fillings are held, with few or no empty bands, so VASP's warnings of too few bands and of their order are expected. The energy is minimised until a step gains under 3 meV, or for at most 16 steps (twice, if those still gain over 30), in PBEsol from the ground state's orbitals, and then in each other functional from the last one's. That aims at the state which grows out of the ground state, though where the hole pulls an empty level down, electrons can drift into it. Charges are Bader's, from critic2, and count the hole's own. They're only a rough guide to a shift, since a hole makes its atom's basin swell, and the border between two atoms of one element moves easily. So a species' gain of Bader electrons overstates what the hole draws from the slab, most of all where its atom is bonded to the surface. A bond here is a distance within about 0.4 Å of the sum of two covalent radii.", "scale": "The calculation gives only differences, so each functional is made to match one measured line of each element, which no shift depends on: S 2p3/2 at 170.2 eV in H2S gas (as given by Jolly, 1980); Hf 4f7/2 at 14.2 eV from the Fermi level in hafnium (as given by the X-Ray Data Booklet), with HSE06 made to match r²SCAN on HfCl4 gas instead; O 1s at 539.9 eV in H2O gas (as given by Ozaki et al., 2016). ", "known_errors": "Our lab check was on OH, water and small molecules on oxides, half of them on TiO₂. r²SCAN missed 14 measured shifts between two lines of one element in one sample by 0.30 eV on average, or 11% of their mean size (HSE06 by 0.31 eV and PBEsol by 0.29 eV), and by 1.1 at most, and had the right sign in 14 of the 14 of 0.2 eV or more. It missed 4 distances between lines of unlike elements by 0.34 eV on average, or 0.16% (HSE06 by 0.26 eV and PBEsol by 0.53 eV), and by 0.5 at most. That met our own marks. It had no case like this one, with such a species on this sort of substrate, so these values' errors may be larger. A transition metal's own line in a compound is less sure: r²SCAN missed 6 measured shifts of Ti, Cr, Fe and Co between gases by 0.45 eV on average, or 18% (HSE06 by 0.30 eV). The scale of Hf is set in a metallic crystal, and carries over to other materials less well. On such scales r²SCAN's binding energies of gases were off from measurements by -0.1 to +0.1 eV for Sn, -1.2 to -0.3 eV for Ti, -1.1 to -0.3 eV for Cr, +0.3 to +0.4 eV for Fe and +0.2 to +0.9 eV for Co (at most 0.3%), and no other element was tested. A distance between such a line and another element's has that error too, and shifts between like compounds should be surer. On the molecules by which we chose the PAW files, r²SCAN's shifts differed on average from those of all-electron PySCF, whose whole core relaxes, by 0.29 eV for S (6%; 6 molecules; 0.05 eV in the final-state part alone), 0.04 eV for Hf (2%; 3 molecules; 0.25 eV in the final-state part alone) and 0.03 eV for O (2%; 8 molecules; 0.05 eV in the final-state part alone). In tests on a few insulators and semiconductors, a line moved by 0.03 eV on average and 0.16 at most with the holes twice as far apart, at the same coverage (21 holes, in PBEsol); by 0.03 eV on average and 0.10 at most with a thicker slab (9 holes, in PBEsol); by 0.01 eV on average and 0.08 at most with a finer k-mesh (15 holes, in PBEsol); by 0.03 eV on average and 0.13 at most with a cutoff of 600 eV and exact projectors (9 holes, in r²SCAN). Between our thin slabs of one compound, the distance of the substrate's own lines from each other varies by up to about 0.4 eV (0.7 in SrTiO₃). No shift of a surface species from a free molecule was checked against measurements, and such a one also has the error of the face's vacuum level. The lines are for this coverage, and include the field of the species in the other cells. In three PBEsol tests outside metals, a quarter of the coverage moved a line by 0.14 to 0.37 eV, or 14 to 27% of the species' change to the vacuum level. A line also depends on its structure: bonds 0.02 Å shorter moved one molecule's Hf 4f by 0.22 eV.", "substrate": {"about": "Its own lines are of a hole on one atom near the clean slab's middle, which is only 5 Å under its outermost atoms, moved by their initial-state shifts to the mean of that element's atoms there.", "binding_energy_eV": {"Hf 4f7/2": {"r²SCAN": 21.39, "HSE06": 21.39, "PBEsol": 21.0}, "O 1s": {"r²SCAN": 535.3, "HSE06": 535.31, "PBEsol": 535.4}}, "standard_deviation_of_those_atoms'_levels_in_r²SCAN_eV": {"Hf": 0.03, "O": 0.16}, "electronic_permittivity_in_the_slab's_middle_in_r²SCAN": 4.3, "change_of_the_vacuum_level_from_the_clean_face's_in_r²SCAN_eV": -0.19}, "lines": [{"line": "S 2p3/2", "atom": "S1", "which_is": "S in H2S, bonded to 2 H, and to Hf of the surface", "atoms_like_it_with_itself": 1, "bond_lengths_ang": {"H": [1.35, 1.36], "surface Hf": [2.87]}, "hydrogen_bonds": ["donated to O, 2.07 Å from the H", "donated to O, 2.24 Å from the H"], "height_over_the_clean_face's_outermost_heavy_atom_ang": 1.5, "binding_energy_eV": {"r²SCAN": 168.82, "HSE06": 168.89, "PBEsol": 168.72}, "shifts": [{"from": "free H2S's S bonded to 2 H", "eV": {"r²SCAN": -1.38, "HSE06": -1.31, "PBEsol": -1.48}, "initial-state_part_in_r²SCAN_eV": 0.53, "final-state_part_in_r²SCAN_eV": -1.91}], "in_r²SCAN": {"bader_charge_without_and_with_the_hole_e": [-0.12, -0.13], "species'_gain_of_bader_electrons_with_the_hole": 0.23, "correction_for_the_hole's_images_already_included_eV": 3.29}}, {"line": "Hf 4f7/2", "atom": "Hf2", "which_is": "surface Hf bonded to 6 O, and to S of the species", "atoms_like_it_with_itself": 1, "bond_lengths_ang": {"O": [1.99, 2.06, 2.11, 2.14, 2.18, 2.24], "species S": [2.87]}, "height_over_the_clean_face's_outermost_heavy_atom_ang": -1.1, "binding_energy_eV": {"r²SCAN": 21.38, "HSE06": 21.38, "PBEsol": 20.99}, "shifts": [{"from": "the substrate's own line", "eV": {"r²SCAN": -0.01, "HSE06": -0.01, "PBEsol": -0.01}, "initial-state_part_in_r²SCAN_eV": -0.16, "final-state_part_in_r²SCAN_eV": 0.15}], "in_r²SCAN": {"bader_charge_without_and_with_the_hole_e": [2.61, 2.73], "correction_for_the_hole's_images_already_included_eV": 2.96}}], "agreement_of_the_functionals": {"shifts_whose_sign_they_agree_on": 1, "shifts_whose_sign_they_disagree_on": 0, "other_shifts_within_0.1_eV_of_zero_in_one_or_more": 1, "their_mean_span": "0.09 eV, or 12% of the shifts' mean size"}, "clean_face's_top_atoms'_binding_energies_in_r²SCAN_eV": ["Hf bonded to 6 O, 1.2 Å deep: 21.38", "Hf bonded to 7 O, 1.5 Å deep: 21.54"], "structure": {"about": "In Å, with z along the outward normal. The atoms with lines are numbered, and the rest of the species and the slab's nearest atoms follow.", "cell_ang": [[10.179, 0.0, 0.0], [0.0, 10.368, 0.0], [0.0, 0.0, 23.0]], "atoms": ["S1 0.00 0.00 0.00", "Hf2 -0.83 -1.00 -2.56", "H -0.34 1.21 -0.51", "H 1.33 0.20 -0.17", "O -2.37 -0.02 -1.77", "O 0.43 0.50 -3.20", "O -1.60 2.54 -1.47", "O -1.37 -2.47 -3.97", "O -1.67 -2.62 -1.43", "O 1.02 -2.09 -2.19", "O -1.85 0.04 -4.27", "O 2.92 0.04 -1.73", "H -2.02 2.78 -0.65", "H 1.61 -1.52 -1.68", "H -3.47 -1.36 -1.78", "H -1.13 -3.25 -0.95", "O 1.03 3.15 -2.15", "Hf 2.20 1.50 -2.93", "Hf -2.91 1.50 -2.93", "H 4.00 1.92 -1.03", "Hf -2.88 -3.67 -2.90", "Hf -0.27 1.13 -5.18", "O 3.45 2.58 -1.47", "O -4.10 -2.04 -2.15", "H 1.65 3.78 -1.71", "Hf -2.49 -1.48 -5.61"]}, "run_times": ["the ground state of a slab in VASP, in PBEsol and then r²SCAN and then HSE06, with its answer to a field (123 atoms): 2,972 s on 16 vCPUs (Intel Xeon).", "a core hole of a slab in VASP, in PBEsol and then r²SCAN and then HSE06, 2 runs (123 atoms): 1,113 to 1,130 s each on 16 vCPUs (Intel Xeon)."]}